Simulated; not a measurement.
{"formula": "TiRuRh6", "space_group": "P4/mmm", "property": "plasma frequency and Fermi velocity", "method": {"name": "r²SCAN", "program": "The DFT code and BoltzTraP2 26.3.1", "known_error": "In our tests on 28 metals, its plasma frequencies missed the measured ones by 13% in the median and were mostly too high, most of all in the magnets Fe and FeSn, at 1.7 and 2.6 times the measured."}, "notes": ["BoltzTraP2 interpolated the bands from 2873 irreducible k-points. The sums over the Fermi surface are at 300 K, without spin–orbit coupling. The plasma frequency is Drude's, unscreened. All electrons are taken to have one mean free path λ, which isn't calculated. Correlations that make electrons heavier are left out.", "These are the figures of the magnetic order that is given, and can change much with that order.", "The remaining notes are on the crystal's structure and ground state.", "r²SCAN can give a metal moments that are too large, or that the real one lacks, and can choose the wrong order."], "caution": "The crystal's structure or ground state is in some doubt; see the notes after the results.", "values": {"plasma_frequency_eV": 5.58, "rms_fermi_velocity_1e5_m_per_s": 4.55, "resistivity_times_mean_free_path_1e-16_ohm_m2": 7.87, "lowest_plasma_frequency_eV": 5.57, "highest_plasma_frequency_eV": 5.58, "resistivity_times_mean_free_path_along_best_axis_1e-16_ohm_m2": 7.7, "resistivity_times_mean_free_path_along_worst_axis_1e-16_ohm_m2": 7.96, "spin_polarisation_of_current_percent": 15}, "structure": {"cell": {"a": 5.388, "c": 3.822}, "sites": [["Ti", "1a", 0, 0, 0], ["Ru", "1c", 0.5, 0.5, 0], ["Rh", "2f", 0, 0.5, 0], ["Rh", "4k", 0.252, 0.252, 0.5]], "relaxed_in": "r²SCAN", "starting_structure": "a calculated one from the Alexandria database"}, "ground_state": {"method": "r²SCAN", "program": "dft", "energy_above_hull_meV_per_atom": 50, "magnetic_order": "ferromagnetic"}, "notes_on_the_results": {"notes": ["The plasma frequency is 5.58 eV in the ab plane and 5.57 along c, with a root mean square of 5.58.", "The resistivity times λ is 7.96 × 10⁻¹⁶ Ω m² in the ab plane and 7.70 along c, with a harmonic mean of 7.87.", "The mean plasma frequency is 4.24 eV for the majority spin and 3.63 eV for the minority spin, which add in squares. In these sums the two spins have 0.49 and 0.31 states per eV and atom, with root-mean-square velocities of 4.41 and 4.77 × 10⁵ m/s. With one relaxation time, the current's spin polarisation is 15%, in favour of the majority spin.", "The remaining notes are on the crystal's structure and ground state.", "The ground state leaves out spin–orbit coupling, which is strong on Ru, and can change or remove the moments, and with them the order and any gap."]}, "run_times": {"this_property": ["r²SCAN single point with band energies, 16 runs (8 atoms, 896 k-points, spin-polarised): from 12 s (bands at 375 k-points) to 31 s (bands at 320 k-points) on 16 vCPUs (AMD EPYC), summing to 5.9 min.", "BoltzTraP2, band interpolation and Boltzmann transport, 5 runs (8 atoms): from 9 s (20 bands, 80 irreducible k-points) to 77 s (22 bands, 2,873 irreducible k-points) on 4 vCPUs (AMD EPYC), summing to 2.3 min.", "Together these used 1.7 vCPU-hours."]}}